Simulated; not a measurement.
{"formula": "Fe2RhI8", "space_group": "Cm", "property": "relaxed structure and formation energy", "method": {"name": "r²SCAN+U+rVV10 (U = 2.5 eV on Fe)", "program": "our DFT code", "known_error": "On oxides and halides with a U in our tests, it missed measured formation enthalpies by 0.03 eV per atom and volumes by 2% on average. Its competing phases and elements may have used any of our builds. Put on one zero, their energies agreed within 0.13 meV per atom in nine of ten, but about one magnetic run in fifty ended in another state."}, "notes": ["The values with spin–orbit coupling rest on a further run, with no atom moved and the spins started along c. All the others leave it out. In our tests on six compounds, our DFT code and VASP differed by 0.01 eV per atom on average in the coupling's effect on the formation energy.", "The hull is built from a list of measured and predicted phases of these elements, in the same method. Most of those were relaxed by a learned potential and then loosely by DFT, which in a few left the potential's cell as it was.", "The energies of the metals with a U, and of O₂, F₂ and Cl₂, each have a shift that is fitted to measured formation enthalpies.", "A label such as Fe1 counts that element's sites, in the structure's order.", "The formation energy is relative to Fe's fitted energy, fcc Rh and solid I₂.", "Our list of phases has no other structure of this formula, so none was compared.", "Its gap is called direct or indirect in the zone of the magnetic cell, which is twice as large as the crystal's primitive cell and folds its bands.", "In our tests on five chlorides and bromides, the gap in r²SCAN with a U was up to 1.5 eV too narrow.", "With spin–orbit coupling a gap in r²SCAN+U+rVV10 is usually too narrow, so it needn't be nearer the real one than the gap without.", "r²SCAN+U+rVV10 can choose the wrong magnetic order, or give one to a crystal that really has none.", "With a U, an order of the d orbitals can distort a crystal far more than it really does."], "caution": "Some of these results are doubtful; see the notes after them.", "structure": {"cell": {"a": 14.37, "b": 8.217, "c": 6.769, "beta": 90.16}, "sites": [["Fe", "2a", 0, 0, 0], ["Fe", "2a", 0.327, 0, 0.8354], ["Rh", "2a", 0.1576, 0, 0.415], ["I", "2a", 0.3214, 0, 0.2244], ["I", "2a", 0.4995, 0, 0.7421], ["I", "2a", 0.8302, 0, 0.0853], ["I", "2a", 0.9947, 0, 0.6161], ["I", "4b", 0.0874, 0.2353, 0.1767], ["I", "4b", 0.2297, 0.2314, 0.6487]], "relaxed_in": "r²SCAN+U+rVV10 (U = 2.5 eV on Fe)", "before_relaxation": {"source": "a calculated one from the Alexandria database", "space_group": "C2/m", "cell": {"a": 14.789, "b": 9.242, "c": 6.835, "beta": 92.99}, "sites": [["Fe", "4i", 0.163, 0, 0.4238], ["Rh", "2a", 0, 0, 0], ["I", "4i", 0.1561, 0, 0.7985], ["I", "4i", 0.3293, 0, 0.364], ["I", "8j", 0.0751, 0.2069, 0.2383]]}}, "values": {"formation_energy_eV_per_atom": -0.263, "energy_above_hull_meV_per_atom": 102, "band_gap_eV": 0.78, "gap_is_direct": false, "least_direct_gap_eV": 0.8, "density_g_per_cm3": 5.11, "volume_Å3_per_atom": 36.33, "magnetic_order": "antiferromagnetic", "kind_of_order_is_decided_in_this_method": true, "net_moment_μB_per_formula_unit": 0.0, "formation_energy_with_spin_orbit_eV_per_atom": -0.252, "band_gap_with_spin_orbit_eV": 0.63, "dimensions_of_bonding": 1, "is_polar": true, "nearest_neighbours_Å": {"Fe–I": 2.51, "Rh–I": 2.68}, "neighbours": {"Fe1": "4 I (1 at 2.51 and 3 at 2.60 Å) [FeI₄ tetrahedron, angles 96 to 118°]", "Fe2": "4 I (1 at 2.56, 1 at 2.63 and 2 at 2.68 Å) [FeI₄ tetrahedron, angles 91 to 117°]", "Rh": "6 I (2 at 2.68, 1 at 2.69 and 3 at 2.71 Å) [RhI₆ octahedron]", "I1, I4, I5 and I6": "1 Fe at 2.60 to 2.68 Å and 1 Rh at 2.68 to 2.71 Å (Fe–I–Rh 86 to 121°)", "I2 and I3": "1 Fe at 2.51 to 2.56 Å"}, "shortest_distances_of_other_pairs_Å": {"Fe–Rh": 3.6}, "lowest_mixture_of_other_formulas": [{"formula": "FeI2", "space_group": "C2/m", "share_of_atoms": 0.545, "formation_energy_eV_per_atom": -0.431, "structure_is_from": "the Materials Project"}, {"formula": "RhI3", "space_group": "C2/m", "share_of_atoms": 0.364, "formation_energy_eV_per_atom": -0.356, "structure_is_from": "the Materials Project"}, {"formula": "I2", "share_of_atoms": 0.091}], "energy_above_that_mixture_meV_per_atom": 102}, "notes_on_the_results": {"notes": ["DFT reaches this structure both by itself and after a learned potential has taken the relaxation's first steps. No distortion of lower symmetry was looked for, except any that an order of spins or orbitals brings, so the crystal may be unstable against one.", "The crystal's relaxation began in space group C2/m with 11 atoms in the primitive cell, and didn't keep that symmetry.", "Through its 4 I, each Fe shares an edge with 1 Rh, and a corner with 1 Rh. Through its 6 I, Rh shares edges with 2 Fe, and corners with 2 Fe.", "The strongest bonds, judged by their lengths, form chains, and the shortest contact between those is I–I at 3.87 Å.", "Occupations of the d shells' natural orbitals, out of 1 for each spin, with U = 2.5 eV on Fe: Fe2, majority 1.00 × 4, 0.99 and minority 0.96, 0.13, 0.11, 0.09, 0.06; Fe1, majority 1.00 × 5 and minority 0.37, 0.34, 0.26, 0.13, 0.08.", "The electrons with a U may settle in several states, and this is the lowest that a search found in this cell. The orbitals with a U have less symmetry than the starting structure, and the atoms were free to follow.", "Its band edges weren't searched for again with spin–orbit coupling, so its gap with that may be too wide."]}, "run_times": {"relaxation_and_ground_state": ["The learned potential PET-OMat, first guess at the structure, which DFT may not use (11 atoms): 15 s on 4 vCPUs (AMD EPYC).", "Our DFT code, r²SCAN+U+rVV10 single point, 20 runs: from 35 s (11 atoms, 30 k-points, light settings) to 88 s (11 atoms, 30 k-points, spin-polarised) on 4 vCPUs (Intel Xeon), summing to 20 min.", "Our DFT code, r²SCAN+U+rVV10 single point, 20 runs (spin-polarised): from 16 s (11 atoms, 48 k-points, light settings) to 1.8 min (22 atoms, 24 k-points, light settings) on 16 vCPUs, summing to 15 min.", "Our DFT code, r²SCAN+U+rVV10 search for the lowest filling of the orbitals, 5 runs (spin-polarised, light settings): from 2.7 min (22 atoms, 4 k-points) to 7.9 min (11 atoms, 9 k-points) on 4 vCPUs (Intel Xeon), summing to 32 min.", "Our DFT code, r²SCAN+U+rVV10 relaxation, 9 runs (spin-polarised): from 22 s (11 atoms, 30 k-points, 2 steps) to 6.7 min (22 atoms, 48 k-points, 5 steps) on 16 vCPUs (Intel Xeon), summing to 13 min.", "Our DFT code, r²SCAN+U+rVV10 single point with band energies, 3 runs (22 atoms, spin-polarised): from 45 s (18 k-points, bands at 11 k-points) to 3.5 min (48 k-points, bands at 71 k-points) on 16 vCPUs (Intel Xeon), summing to 5.5 min.", "Our DFT code, r²SCAN+U+rVV10+SOC single point with band energies (22 atoms, 18 k-points, bands at 11 k-points): 3.0 min on 16 vCPUs (Intel Xeon).", "Together these used 13 vCPU-hours."]}}